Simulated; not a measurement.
{"material": "amorphous Mg₂Ta₂O₇ on GaN", "family": "amorphous insulators on GaN and silicon carbide", "design": {"channel": "GaN", "host": "Mg", "guest": "Ta", "share": 0.5, "nitrogen": 0}, "what": "one periodic stack of amorphous Mg₂Ta₂O₇ and GaN(0001), with two interfaces", "formula": "Ga120Mg20Ta20H18N120O79", "method": "Quenched from the melt with the learned potential PET-MAD, and partly relaxed in r²SCAN with the channel's inner planes held. The barriers use this stack's line-up, HSE06 edges for the channel, and dielectric-dependent PBE0 edges for the vibrating glass. The channel is two mirrored halves, whose backs are capped with hydrogen and face each other across a gap.", "check_against_measurements": {"summary": "Barriers for holes were compared with 18 photoemission values from three groups, mostly of simple oxides on GaN. A change of insulator within one group's values was 0.63 eV off, against 1.03 eV for predicting no change, but among the metal oxides alone it was hardly better than predicting no change. Barriers for electrons failed the same check (1.6 eV off, no better than no change), and oxynitrides, the interface's own dipole and the other properties are unchecked.", "properties": {"barrier for holes": {"bar": "missed, with an error in a change of 0.63 eV, where 0.5 was allowed and predicting no change gives 1.03", "least_change_taken_as_resolved": "0.65 eV"}}, "failed": {"barrier for electrons": "an error in a change of 1.63 eV, against a bar of 0.50 and 1.60 for predicting no change"}}, "known_limit": "Against 12 measured cases on GaN and SiC, ten of this method's conduction edges were within about 0.8 eV, as often high as low. MgO's was about 3 eV too low, and that of an oxide of Al and Ti 1.5 eV too high. So a change in the barrier for electrons between insulators was no better than predicting none.", "caveats": ["By our own rule, a cell is partly crystallised if its cations' strongest Bragg peak is over half a perfect crystal's. Glassy ones have 0.15 to 0.4 of it, and some lie between.", "The hybrid's gaps of these glasses can miss those of real films by about 2 eV either way. Silica's is 9.9 eV against a measured 8.9 (Afanas'ev and Stesmans, 2000), and MgO's barriers on GaN are 2.3 eV for holes and 0.1 for electrons, against a measured 1.2 and 2.8 (Supardan and colleagues, 2019)."], "against_photoemission": "This very pair wasn't compared. In the check's MgO on GaN, the insulator's conduction edge over the channel's valence edge is 2.91 eV below one group's measured value, and the barrier for holes is 1.12 eV above one group's measured value. In the check's Ta₂O₅ on GaN, the insulator's conduction edge over the channel's valence edge is 0.78 eV above one group's measured value, and the barrier for holes is 0.44 eV above one group's measured value. This design may miss by another amount.", "quench_ps": 13.8, "partly_crystallised": false, "strongest_bragg_peak_of_the_cations": 0.25, "barriers_ev": {"electrons": 1.198, "holes": 1.943}, "r2scan_gap_at_one_k_point_ev": 2.256, "largest_force_left_ev_angstrom": 0.026, "structure_from_learned_potential": {"lattice_angstrom": [[9.567, 5.524, 0.0], [-9.567, 5.524, 0.0], [0.0, 0.0, 45.096]], "sites_fractional": [["Ga", 0.9951, 0.5025, 0.6228], ["Ga", 0.1689, 0.8388, 0.6226], ["Ga", 0.9973, 0.0023, 0.6194], ["Ga", 0.164, 0.338, 0.6217], ["Ga", 0.3308, 0.6694, 0.6234], ["Ga", 0.3321, 0.172, 0.6237], ["Ga", 0.4973, 0.505, 0.6246], ["Ga", 0.6666, 0.8361, 0.6222], ["Ga", 0.4979, 0.0043, 0.6226], ["Ga", 0.6643, 0.3385, 0.6211], ["Ga", 0.8309, 0.6699, 0.6236], ["Ga", 0.8281, 0.1701, 0.6213], ["N", 0.1661, 0.6699, 0.6084], ["N", 0.3338, 0.0061, 0.6083], ["N", 0.1666, 0.1704, 0.6074], ["N", 0.3336, 0.5059, 0.6082], ["N", 0.4981, 0.8371, 0.6091], ["N", 0.4974, 0.3388, 0.6089], ["N", 0.6644, 0.6687, 0.6085], ["N", 0.8294, 0.0034, 0.6071], ["N", 0.6613, 0.1703, 0.6075], ["N", 0.8291, 0.5038, 0.6078], ["N", 0.9991, 0.8334, 0.6079], ["N", 0.9954, 0.3358, 0.6079], ["Ga", 0.1669, 0.667, 0.5652], ["Ga", 0.3334, 0.001, 0.565], ["Ga", 0.1675, 0.1675, 0.5646], ["Ga", 0.3341, 0.5012, 0.5651], ["Ga", 0.4995, 0.8336, 0.5652], ["Ga", 0.4992, 0.3342, 0.5652], ["Ga", 0.6663, 0.6663, 0.5652], ["Ga", 0.8324, 0.0002, 0.5642], ["Ga", 0.6657, 0.1669, 0.5644], ["Ga", 0.8331, 0.5008, 0.5648], ["Ga", 0.9998, 0.8324, 0.5648], ["Ga", 0.9996, 0.3338, 0.5648], ["N", 0.0, 0.5, 0.5504], ["N", 0.1667, 0.8333, 0.5504], ["N", 0.0, 0.0, 0.5504], ["N", 0.1667, 0.3333, 0.5504], ["N", 0.3333, 0.6667, 0.5504], ["N", 0.3333, 0.1667, 0.5504], ["N", 0.5, 0.5, 0.5504], ["N", 0.6667, 0.8333, 0.5504], ["N", 0.5, 0.0, 0.5504], ["N", 0.6667, 0.3333, 0.5504], ["N", 0.8333, 0.6667, 0.5504], ["N", 0.8333, 0.1667, 0.5504], ["Ga", 0.0, 0.5, 0.507], ["Ga", 0.1667, 0.8333, 0.507], ["Ga", 0.0, 0.0, 0.507], ["Ga", 0.1667, 0.3333, 0.507], ["Ga", 0.3333, 0.6667, 0.507], ["Ga", 0.3333, 0.1667, 0.507], ["Ga", 0.5, 0.5, 0.507], ["Ga", 0.6667, 0.8333, 0.507], ["Ga", 0.5, 0.0, 0.507], ["Ga", 0.6667, 0.3333, 0.507], ["Ga", 0.8333, 0.6667, 0.507], ["Ga", 0.8333, 0.1667, 0.507], ["N", 0.1667, 0.6667, 0.4928], ["N", 0.3333, 1.0, 0.4928], ["N", 0.1667, 0.1667, 0.4928], ["N", 0.3333, 0.5, 0.4928], ["N", 0.5, 0.8333, 0.4928], ["N", 0.5, 0.3333, 0.4928], ["N", 0.6667, 0.6667, 0.4928], ["N", 0.8333, 1.0, 0.4928], ["N", 0.6667, 0.1667, 0.4928], ["N", 0.8333, 0.5, 0.4928], ["N", 0.0, 0.8333, 0.4928], ["N", 1.0, 0.3333, 0.4928], ["Ga", 0.1667, 0.6667, 0.4494], ["Ga", 0.3333, 1.0, 0.4494], ["Ga", 0.1667, 0.1667, 0.4494], ["Ga", 0.3333, 0.5, 0.4494], ["Ga", 0.5, 0.8333, 0.4494], ["Ga", 0.5, 0.3333, 0.4494], ["Ga", 0.6667, 0.6667, 0.4494], ["Ga", 0.8333, 1.0, 0.4494], ["Ga", 0.6667, 0.1667, 0.4494], ["Ga", 0.8333, 0.5, 0.4494], ["Ga", 0.0, 0.8333, 0.4494], ["Ga", 1.0, 0.3333, 0.4494], ["N", 0.0, 0.5, 0.4352], ["N", 0.1667, 0.8333, 0.4352], ["N", 0.0, 0.0, 0.4352], ["N", 0.1667, 0.3333, 0.4352], ["N", 0.3333, 0.6667, 0.4352], ["N", 0.3333, 0.1667, 0.4352], ["N", 0.5, 0.5, 0.4352], ["N", 0.6667, 0.8333, 0.4352], ["N", 0.5, 0.0, 0.4352], ["N", 0.6667, 0.3333, 0.4352], ["N", 0.8333, 0.6667, 0.4352], ["N", 0.8333, 0.1667, 0.4352], ["Ga", 0.0, 0.5, 0.3918], ["Ga", 0.1667, 0.8333, 0.3918], ["Ga", 0.0, 0.0, 0.3918], ["Ga", 0.1667, 0.3333, 0.3918], ["Ga", 0.3333, 0.6667, 0.3918], ["Ga", 0.3333, 0.1667, 0.3918], ["Ga", 0.5, 0.5, 0.3918], ["Ga", 0.6667, 0.8333, 0.3918], ["Ga", 0.5, 0.0, 0.3918], ["Ga", 0.6667, 0.3333, 0.3918], ["Ga", 0.8333, 0.6667, 0.3918], ["Ga", 0.8333, 0.1667, 0.3918], ["N", 0.1667, 0.6667, 0.3776], ["N", 0.3333, 1.0, 0.3776], ["N", 0.1667, 0.1667, 0.3776], ["N", 0.3333, 0.5, 0.3776], ["N", 0.5, 0.8333, 0.3776], ["N", 0.5, 0.3333, 0.3776], ["N", 0.6667, 0.6667, 0.3776], ["N", 0.8333, 1.0, 0.3776], ["N", 0.6667, 0.1667, 0.3776], ["N", 0.8333, 0.5, 0.3776], ["N", 0.0, 0.8333, 0.3776], ["N", 1.0, 0.3333, 0.3776], ["H", 0.3333, 1.0, 0.355], ["H", 0.1667, 0.1667, 0.355], ["H", 0.3333, 0.5, 0.355], ["H", 0.5, 0.8333, 0.355], ["H", 0.6667, 0.6667, 0.355], ["H", 0.6667, 0.1667, 0.355], ["H", 0.8333, 0.5, 0.355], ["H", 0.0, 0.8333, 0.355], ["H", 1.0, 0.3333, 0.355], ["Ga", 0.9978, 0.4998, 0.0041], ["Ga", 0.1674, 0.8293, 0.0002], ["Ga", 0.9958, 0.9984, 0.9987], ["Ga", 0.1588, 0.3285, 0.9935], ["Ga", 0.3347, 0.6625, 0.0019], ["Ga", 0.3333, 0.1663, 0.9988], ["Ga", 0.5039, 0.4977, 0.9989], ["Ga", 0.6658, 0.8317, 0.9997], ["Ga", 0.4999, 0.0011, 0.9999], ["Ga", 0.6673, 0.3329, 0.0036], ["Ga", 0.835, 0.6673, 0.0016], ["Ga", 0.8271, 0.1599, 0.0031], ["N", 0.1696, 0.6647, 0.0158], ["N", 0.3313, 0.9989, 0.0137], ["N", 0.1647, 0.1664, 0.0113], ["N", 0.3312, 0.4916, 0.012], ["N", 0.4994, 0.8331, 0.0136], ["N", 0.4977, 0.3316, 0.0147], ["N", 0.6661, 0.6668, 0.0144], ["N", 0.8301, 0.9947, 0.0154], ["N", 0.6636, 0.1648, 0.016], ["N", 0.8324, 0.501, 0.0166], ["N", 0.0027, 0.8352, 0.0134], ["N", 0.9977, 0.3292, 0.0141], ["Ga", 0.1676, 0.6671, 0.0585], ["Ga", 0.3332, 0.0003, 0.0571], ["Ga", 0.1664, 0.1675, 0.0558], ["Ga", 0.3323, 0.4971, 0.0563], ["Ga", 0.5004, 0.8338, 0.0574], ["Ga", 0.4989, 0.3332, 0.0577], ["Ga", 0.6662, 0.6667, 0.0575], ["Ga", 0.8331, 0.9986, 0.058], ["Ga", 0.6662, 0.1662, 0.0585], ["Ga", 0.8332, 0.5004, 0.0589], ["Ga", 0.0008, 0.8343, 0.0572], ["Ga", 0.001, 0.3324, 0.0574], ["N", 0.0, 0.5, 0.0718], ["N", 0.1667, 0.8333, 0.0718], ["N", 0.0, 0.0, 0.0718], ["N", 0.1667, 0.3333, 0.0718], ["N", 0.3333, 0.6667, 0.0718], ["N", 0.3333, 0.1667, 0.0718], ["N", 0.5, 0.5, 0.0718], ["N", 0.6667, 0.8333, 0.0718], ["N", 0.5, 0.0, 0.0718], ["N", 0.6667, 0.3333, 0.0718], ["N", 0.8333, 0.6667, 0.0718], ["N", 0.8333, 0.1667, 0.0718], ["Ga", 0.0, 0.5, 0.1152], ["Ga", 0.1667, 0.8333, 0.1152], ["Ga", 0.0, 0.0, 0.1152], ["Ga", 0.1667, 0.3333, 0.1152], ["Ga", 0.3333, 0.6667, 0.1152], ["Ga", 0.3333, 0.1667, 0.1152], ["Ga", 0.5, 0.5, 0.1152], ["Ga", 0.6667, 0.8333, 0.1152], ["Ga", 0.5, 0.0, 0.1152], ["Ga", 0.6667, 0.3333, 0.1152], ["Ga", 0.8333, 0.6667, 0.1152], ["Ga", 0.8333, 0.1667, 0.1152], ["N", 0.1667, 0.6667, 0.1294], ["N", 0.3333, 1.0, 0.1294], ["N", 0.1667, 0.1667, 0.1294], ["N", 0.3333, 0.5, 0.1294], ["N", 0.5, 0.8333, 0.1294], ["N", 0.5, 0.3333, 0.1294], ["N", 0.6667, 0.6667, 0.1294], ["N", 0.8333, 1.0, 0.1294], ["N", 0.6667, 0.1667, 0.1294], ["N", 0.8333, 0.5, 0.1294], ["N", 0.0, 0.8333, 0.1294], ["N", 1.0, 0.3333, 0.1294], ["Ga", 0.1667, 0.6667, 0.1728], ["Ga", 0.3333, 1.0, 0.1728], ["Ga", 0.1667, 0.1667, 0.1728], ["Ga", 0.3333, 0.5, 0.1728], ["Ga", 0.5, 0.8333, 0.1728], ["Ga", 0.5, 0.3333, 0.1728], ["Ga", 0.6667, 0.6667, 0.1728], ["Ga", 0.8333, 1.0, 0.1728], ["Ga", 0.6667, 0.1667, 0.1728], ["Ga", 0.8333, 0.5, 0.1728], ["Ga", 0.0, 0.8333, 0.1728], ["Ga", 1.0, 0.3333, 0.1728], ["N", 0.0, 0.5, 0.187], ["N", 0.1667, 0.8333, 0.187], ["N", 0.0, 0.0, 0.187], ["N", 0.1667, 0.3333, 0.187], ["N", 0.3333, 0.6667, 0.187], ["N", 0.3333, 0.1667, 0.187], ["N", 0.5, 0.5, 0.187], ["N", 0.6667, 0.8333, 0.187], ["N", 0.5, 0.0, 0.187], ["N", 0.6667, 0.3333, 0.187], ["N", 0.8333, 0.6667, 0.187], ["N", 0.8333, 0.1667, 0.187], ["Ga", 0.0, 0.5, 0.2304], ["Ga", 0.1667, 0.8333, 0.2304], ["Ga", 0.0, 0.0, 0.2304], ["Ga", 0.1667, 0.3333, 0.2304], ["Ga", 0.3333, 0.6667, 0.2304], ["Ga", 0.3333, 0.1667, 0.2304], ["Ga", 0.5, 0.5, 0.2304], ["Ga", 0.6667, 0.8333, 0.2304], ["Ga", 0.5, 0.0, 0.2304], ["Ga", 0.6667, 0.3333, 0.2304], ["Ga", 0.8333, 0.6667, 0.2304], ["Ga", 0.8333, 0.1667, 0.2304], ["N", 0.1667, 0.6667, 0.2446], ["N", 0.3333, 1.0, 0.2446], ["N", 0.1667, 0.1667, 0.2446], ["N", 0.3333, 0.5, 0.2446], ["N", 0.5, 0.8333, 0.2446], ["N", 0.5, 0.3333, 0.2446], ["N", 0.6667, 0.6667, 0.2446], ["N", 0.8333, 1.0, 0.2446], ["N", 0.6667, 0.1667, 0.2446], ["N", 0.8333, 0.5, 0.2446], ["N", 0.0, 0.8333, 0.2446], ["N", 1.0, 0.3333, 0.2446], ["H", 0.3333, 1.0, 0.2672], ["H", 0.1667, 0.1667, 0.2672], ["H", 0.3333, 0.5, 0.2672], ["H", 0.5, 0.8333, 0.2672], ["H", 0.6667, 0.6667, 0.2672], ["H", 0.6667, 0.1667, 0.2672], ["H", 0.8333, 0.5, 0.2672], ["H", 0.0, 0.8333, 0.2672], ["H", 1.0, 0.3333, 0.2672], ["O", 0.3309, 0.6757, 0.6658], ["Mg", 0.5052, 0.8357, 0.6813], ["Ta", 0.5862, 0.846, 0.8726], ["O", 0.3314, 0.1786, 0.665], ["O", 0.6611, 0.621, 0.785], ["O", 0.0044, 0.4061, 0.8117], ["O", 0.9812, 0.1631, 0.705], ["O", 0.9699, 0.8794, 0.8407], ["O", 0.0861, 0.8448, 0.8931], ["O", 0.6597, 0.0271, 0.714], ["O", 0.9205, 0.3361, 0.7605], ["Ta", 0.9319, 0.1994, 0.7896], ["O", 0.1238, 0.1386, 0.8927], ["Ta", 0.1108, 0.83, 0.8254], ["O", 0.5807, 0.8985, 0.7745], ["O", 0.5129, 0.031, 0.9597], ["O", 0.443, 0.3089, 0.8705], ["O", 0.1085, 0.6277, 0.7686], ["O", 0.6208, 0.3058, 0.9107], ["Ta", 0.1741, 0.6401, 0.9419], ["Mg", 0.1516, 0.1714, 0.6772], ["O", 0.1226, 0.0202, 0.7072], ["O", 0.3596, 0.1768, 0.9579], ["O", 0.8273, 0.6785, 0.665], ["Mg", 0.5793, 0.9931, 0.8114], ["Ta", 0.0931, 0.7694, 0.7463], ["O", 0.181, 0.851, 0.6637], ["Ta", 0.6816, 0.5032, 0.7578], ["O", 0.4906, 0.6786, 0.8945], ["Ta", 0.1085, 0.3082, 0.9039], ["O", 0.665, 0.9687, 0.9041], ["O", 0.3893, 0.0362, 0.9042], ["O", 0.6155, 0.5351, 0.9028], ["Ta", 0.0223, 0.0373, 0.7385], ["O", 0.8572, 0.0312, 0.7652], ["O", 0.2723, 0.9045, 0.732], ["Mg", 0.8396, 0.5236, 0.6869], ["Ta", 0.4493, 0.4788, 0.8783], ["O", 0.621, 0.247, 0.8509], ["O", 0.0884, 0.2502, 0.7519], ["O", 0.063, 0.4613, 0.9133], ["O", 0.3158, 0.4512, 0.7845], ["O", 0.8826, 0.5932, 0.7537], ["O", 0.0004, 0.8722, 0.7571], ["Mg", 0.3201, 0.0165, 0.6895], ["O", 0.2198, 0.1253, 0.7604], ["O", 0.3961, 0.286, 0.8133], ["O", 0.9161, 0.1776, 0.9129], ["O", 0.8308, 0.6495, 0.9611], ["Ta", 0.669, 0.9, 0.7399], ["O", 0.9481, 0.9934, 0.9592], ["Mg", 0.4865, 0.3465, 0.6892], ["O", 0.471, 0.0881, 0.8021], ["Ta", 0.6533, 0.1809, 0.6872], ["Ta", 0.434, 0.173, 0.8349], ["O", 0.989, 0.9995, 0.6597], ["O", 0.7833, 0.1462, 0.6614], ["O", 0.3116, 0.4185, 0.9074], ["Ta", 0.9334, 0.5063, 0.7883], ["O", 0.3807, 0.5127, 0.8431], ["O", 0.8338, 0.8984, 0.7185], ["Mg", 0.1913, 0.405, 0.8242], ["Ta", 0.3044, 0.3241, 0.7558], ["Ta", 0.8088, 0.9983, 0.9366], ["O", 0.6919, 0.8244, 0.8439], ["O", 0.5442, 0.5187, 0.9581], ["O", 0.3284, 0.3679, 0.7154], ["O", 0.1772, 0.7914, 0.9607], ["O", 0.2253, 0.7152, 0.9048], ["O", 0.1439, 0.4923, 0.7108], ["O", 0.6721, 0.3447, 0.9627], ["O", 0.5065, 0.1771, 0.7095], ["O", 0.0803, 0.3403, 0.8644], ["O", 0.4959, 0.5113, 0.6661], ["O", 0.7858, 0.1386, 0.8175], ["Mg", 0.7767, 0.7171, 0.8248], ["O", 0.8031, 0.1392, 0.9625], ["Mg", 0.5021, 0.657, 0.9387], ["O", 0.9847, 0.5203, 0.6621], ["O", 0.0268, 0.7017, 0.7081], ["Mg", 0.4864, 0.4919, 0.8096], ["Mg", 0.3488, 0.0449, 0.7661], ["O", 0.667, 0.837, 0.6634], ["Ta", 0.694, 0.4223, 0.8736], ["O", 0.8264, 0.3277, 0.7073], ["Mg", 0.1513, 0.662, 0.6807], ["Mg", 0.0281, 0.5935, 0.8839], ["Ta", 0.0139, 0.9504, 0.8819], ["Mg", 0.89, 0.2949, 0.8478], ["O", 0.6508, 0.5354, 0.8466], ["O", 0.0696, 0.2051, 0.8114], ["O", 0.1171, 0.3215, 0.9537], ["Ta", 0.4822, 0.1469, 0.9348], ["O", 0.6603, 0.3327, 0.6638], ["O", 0.2594, 0.0045, 0.8459], ["O", 0.7325, 0.3991, 0.786], ["O", 0.1991, 0.8782, 0.7893], ["O", 0.6563, 0.8358, 0.9577], ["Ta", 0.7036, 0.5023, 0.9385], ["Mg", 0.9323, 0.3243, 0.945], ["Mg", 0.0064, 0.8443, 0.6793], ["O", 0.3346, 0.6477, 0.9593], ["O", 0.4905, 0.353, 0.7595], ["Mg", 0.2906, 0.8779, 0.8786], ["O", 0.0004, 0.507, 0.9635], ["O", 0.1718, 0.3412, 0.6614], ["Ta", 0.9925, 0.329, 0.7211], ["O", 0.8401, 0.542, 0.9068], ["O", 0.5479, 0.7406, 0.718], ["O", 0.8678, 0.4504, 0.8594], ["O", 0.9369, 0.6574, 0.8117], ["O", 0.497, 0.0078, 0.6657], ["Mg", 0.3125, 0.4962, 0.6842], ["O", 0.6696, 0.5178, 0.7152], ["Mg", 0.8337, 0.0097, 0.6789], ["O", 0.8554, 0.8956, 0.9041], ["O", 0.1541, 0.7214, 0.8484], ["O", 0.4772, 0.903, 0.8518], ["Mg", 0.6616, 0.6731, 0.6868]]}, "structure_after_r2scan": {"lattice_angstrom": [[9.567, 5.524, 0.0], [-9.567, 5.524, 0.0], [0.0, 0.0, 45.096]], "sites_fractional": [["Ga", 0.9963, 0.5004, 0.6224], ["Ga", 0.1703, 0.8365, 0.6223], ["Ga", 0.9987, 0.0001, 0.6191], ["Ga", 0.1653, 0.3357, 0.6216], ["Ga", 0.3323, 0.6672, 0.6232], ["Ga", 0.3334, 0.1696, 0.6234], ["Ga", 0.4986, 0.5026, 0.6243], ["Ga", 0.6678, 0.8339, 0.6219], ["Ga", 0.4992, 0.0021, 0.6225], ["Ga", 0.6658, 0.3358, 0.621], ["Ga", 0.832, 0.6678, 0.6232], ["Ga", 0.8291, 0.1675, 0.6209], ["N", 0.1676, 0.6679, 0.6083], ["N", 0.3353, 0.0042, 0.6083], ["N", 0.168, 0.1686, 0.6074], ["N", 0.3347, 0.5038, 0.6082], ["N", 0.4993, 0.8352, 0.609], ["N", 0.499, 0.3367, 0.6089], ["N", 0.6655, 0.6666, 0.6084], ["N", 0.8309, 0.0014, 0.607], ["N", 0.6626, 0.1682, 0.6074], ["N", 0.8302, 0.5016, 0.6077], ["N", 0.0004, 0.8315, 0.6078], ["N", 0.9967, 0.3337, 0.6079], ["Ga", 0.1671, 0.6668, 0.5651], ["Ga", 0.3337, 0.0009, 0.5649], ["Ga", 0.1676, 0.1674, 0.5645], ["Ga", 0.3342, 0.501, 0.5651], ["Ga", 0.4996, 0.8334, 0.5651], ["Ga", 0.4995, 0.3341, 0.5652], ["Ga", 0.6664, 0.6661, 0.5651], ["Ga", 0.8327, 0.0001, 0.5641], ["Ga", 0.6658, 0.1667, 0.5643], ["Ga", 0.8331, 0.5006, 0.5647], ["Ga", 0.9999, 0.8321, 0.5647], ["Ga", 0.9998, 0.3336, 0.5648], ["N", 0.0, 0.5, 0.5504], ["N", 0.1667, 0.8333, 0.5504], ["N", 0.0, 0.0, 0.5504], ["N", 0.1667, 0.3333, 0.5504], ["N", 0.3333, 0.6667, 0.5504], ["N", 0.3333, 0.1667, 0.5504], ["N", 0.5, 0.5, 0.5504], ["N", 0.6667, 0.8333, 0.5504], ["N", 0.5, 0.0, 0.5504], ["N", 0.6667, 0.3333, 0.5504], ["N", 0.8333, 0.6667, 0.5504], ["N", 0.8333, 0.1667, 0.5504], ["Ga", 0.0, 0.5, 0.507], ["Ga", 0.1667, 0.8333, 0.507], ["Ga", 0.0, 0.0, 0.507], ["Ga", 0.1667, 0.3333, 0.507], ["Ga", 0.3333, 0.6667, 0.507], ["Ga", 0.3333, 0.1667, 0.507], ["Ga", 0.5, 0.5, 0.507], ["Ga", 0.6667, 0.8333, 0.507], ["Ga", 0.5, 0.0, 0.507], ["Ga", 0.6667, 0.3333, 0.507], ["Ga", 0.8333, 0.6667, 0.507], ["Ga", 0.8333, 0.1667, 0.507], ["N", 0.1667, 0.6667, 0.4928], ["N", 0.3333, 1.0, 0.4928], ["N", 0.1667, 0.1667, 0.4928], ["N", 0.3333, 0.5, 0.4928], ["N", 0.5, 0.8333, 0.4928], ["N", 0.5, 0.3333, 0.4928], ["N", 0.6667, 0.6667, 0.4928], ["N", 0.8333, 1.0, 0.4928], ["N", 0.6667, 0.1667, 0.4928], ["N", 0.8333, 0.5, 0.4928], ["N", 0.0, 0.8333, 0.4928], ["N", 1.0, 0.3333, 0.4928], ["Ga", 0.1667, 0.6667, 0.4494], ["Ga", 0.3333, 1.0, 0.4494], ["Ga", 0.1667, 0.1667, 0.4494], ["Ga", 0.3333, 0.5, 0.4494], ["Ga", 0.5, 0.8333, 0.4494], ["Ga", 0.5, 0.3333, 0.4494], ["Ga", 0.6667, 0.6667, 0.4494], ["Ga", 0.8333, 1.0, 0.4494], ["Ga", 0.6667, 0.1667, 0.4494], ["Ga", 0.8333, 0.5, 0.4494], ["Ga", 0.0, 0.8333, 0.4494], ["Ga", 1.0, 0.3333, 0.4494], ["N", 0.0, 0.5, 0.4352], ["N", 0.1667, 0.8333, 0.4352], ["N", 0.0, 0.0, 0.4352], ["N", 0.1667, 0.3333, 0.4352], ["N", 0.3333, 0.6667, 0.4352], ["N", 0.3333, 0.1667, 0.4352], ["N", 0.5, 0.5, 0.4352], ["N", 0.6667, 0.8333, 0.4352], ["N", 0.5, 0.0, 0.4352], ["N", 0.6667, 0.3333, 0.4352], ["N", 0.8333, 0.6667, 0.4352], ["N", 0.8333, 0.1667, 0.4352], ["Ga", 0.0, 0.5, 0.3918], ["Ga", 0.1667, 0.8333, 0.3918], ["Ga", 0.0, 0.0, 0.3918], ["Ga", 0.1667, 0.3333, 0.3918], ["Ga", 0.3333, 0.6667, 0.3918], ["Ga", 0.3333, 0.1667, 0.3918], ["Ga", 0.5, 0.5, 0.3918], ["Ga", 0.6667, 0.8333, 0.3918], ["Ga", 0.5, 0.0, 0.3918], ["Ga", 0.6667, 0.3333, 0.3918], ["Ga", 0.8333, 0.6667, 0.3918], ["Ga", 0.8333, 0.1667, 0.3918], ["N", 0.1667, 0.6667, 0.3776], ["N", 0.3333, 1.0, 0.3776], ["N", 0.1667, 0.1667, 0.3776], ["N", 0.3333, 0.5, 0.3776], ["N", 0.5, 0.8333, 0.3776], ["N", 0.5, 0.3333, 0.3776], ["N", 0.6667, 0.6667, 0.3776], ["N", 0.8333, 1.0, 0.3776], ["N", 0.6667, 0.1667, 0.3776], ["N", 0.8333, 0.5, 0.3776], ["N", 0.0, 0.8333, 0.3776], ["N", 1.0, 0.3333, 0.3776], ["H", 0.3333, 1.0, 0.355], ["H", 0.1667, 0.1667, 0.355], ["H", 0.3333, 0.5, 0.355], ["H", 0.5, 0.8333, 0.355], ["H", 0.6667, 0.6667, 0.355], ["H", 0.6667, 0.1667, 0.355], ["H", 0.8333, 0.5, 0.355], ["H", 0.0, 0.8333, 0.355], ["H", 1.0, 0.3333, 0.355], ["Ga", 0.9999, 0.4999, 0.0037], ["Ga", 0.1693, 0.8296, 0.9999], ["Ga", 0.9984, 0.9988, 0.9986], ["Ga", 0.1625, 0.3292, 0.9937], ["Ga", 0.3371, 0.6632, 0.0018], ["Ga", 0.3353, 0.1661, 0.9983], ["Ga", 0.5068, 0.4981, 0.9982], ["Ga", 0.6684, 0.8328, 0.9995], ["Ga", 0.502, 0.0016, 0.9998], ["Ga", 0.6691, 0.3332, 0.0032], ["Ga", 0.8367, 0.6673, 0.0012], ["Ga", 0.8293, 0.1602, 0.0028], ["N", 0.1715, 0.6649, 0.0157], ["N", 0.3334, 0.999, 0.0135], ["N", 0.1673, 0.1666, 0.0114], ["N", 0.3345, 0.4927, 0.0119], ["N", 0.5018, 0.8338, 0.0136], ["N", 0.4996, 0.332, 0.0144], ["N", 0.6683, 0.6673, 0.014], ["N", 0.8325, 0.9952, 0.0153], ["N", 0.666, 0.1655, 0.0158], ["N", 0.8344, 0.5011, 0.0162], ["N", 0.0044, 0.8349, 0.0133], ["N", 0.0003, 0.3295, 0.0139], ["Ga", 0.1678, 0.6671, 0.0583], ["Ga", 0.3334, 0.0004, 0.057], ["Ga", 0.1668, 0.1674, 0.0559], ["Ga", 0.3328, 0.4972, 0.0563], ["Ga", 0.5007, 0.834, 0.0574], ["Ga", 0.4991, 0.3333, 0.0575], ["Ga", 0.6664, 0.6667, 0.0573], ["Ga", 0.8332, 0.9987, 0.0579], ["Ga", 0.6664, 0.1663, 0.0584], ["Ga", 0.8333, 0.5004, 0.0587], ["Ga", 0.0009, 0.8342, 0.0571], ["Ga", 0.0012, 0.3325, 0.0573], ["N", 0.0, 0.5, 0.0718], ["N", 0.1667, 0.8333, 0.0718], ["N", 0.0, 0.0, 0.0718], ["N", 0.1667, 0.3333, 0.0718], ["N", 0.3333, 0.6667, 0.0718], ["N", 0.3333, 0.1667, 0.0718], ["N", 0.5, 0.5, 0.0718], ["N", 0.6667, 0.8333, 0.0718], ["N", 0.5, 0.0, 0.0718], ["N", 0.6667, 0.3333, 0.0718], ["N", 0.8333, 0.6667, 0.0718], ["N", 0.8333, 0.1667, 0.0718], ["Ga", 0.0, 0.5, 0.1152], ["Ga", 0.1667, 0.8333, 0.1152], ["Ga", 0.0, 0.0, 0.1152], ["Ga", 0.1667, 0.3333, 0.1152], ["Ga", 0.3333, 0.6667, 0.1152], ["Ga", 0.3333, 0.1667, 0.1152], ["Ga", 0.5, 0.5, 0.1152], ["Ga", 0.6667, 0.8333, 0.1152], ["Ga", 0.5, 0.0, 0.1152], ["Ga", 0.6667, 0.3333, 0.1152], ["Ga", 0.8333, 0.6667, 0.1152], ["Ga", 0.8333, 0.1667, 0.1152], ["N", 0.1667, 0.6667, 0.1294], ["N", 0.3333, 1.0, 0.1294], ["N", 0.1667, 0.1667, 0.1294], ["N", 0.3333, 0.5, 0.1294], ["N", 0.5, 0.8333, 0.1294], ["N", 0.5, 0.3333, 0.1294], ["N", 0.6667, 0.6667, 0.1294], ["N", 0.8333, 1.0, 0.1294], ["N", 0.6667, 0.1667, 0.1294], ["N", 0.8333, 0.5, 0.1294], ["N", 0.0, 0.8333, 0.1294], ["N", 1.0, 0.3333, 0.1294], ["Ga", 0.1667, 0.6667, 0.1728], ["Ga", 0.3333, 1.0, 0.1728], ["Ga", 0.1667, 0.1667, 0.1728], ["Ga", 0.3333, 0.5, 0.1728], ["Ga", 0.5, 0.8333, 0.1728], ["Ga", 0.5, 0.3333, 0.1728], ["Ga", 0.6667, 0.6667, 0.1728], ["Ga", 0.8333, 1.0, 0.1728], ["Ga", 0.6667, 0.1667, 0.1728], ["Ga", 0.8333, 0.5, 0.1728], ["Ga", 0.0, 0.8333, 0.1728], ["Ga", 1.0, 0.3333, 0.1728], ["N", 0.0, 0.5, 0.187], ["N", 0.1667, 0.8333, 0.187], ["N", 0.0, 0.0, 0.187], ["N", 0.1667, 0.3333, 0.187], ["N", 0.3333, 0.6667, 0.187], ["N", 0.3333, 0.1667, 0.187], ["N", 0.5, 0.5, 0.187], ["N", 0.6667, 0.8333, 0.187], ["N", 0.5, 0.0, 0.187], ["N", 0.6667, 0.3333, 0.187], ["N", 0.8333, 0.6667, 0.187], ["N", 0.8333, 0.1667, 0.187], ["Ga", 0.0, 0.5, 0.2304], ["Ga", 0.1667, 0.8333, 0.2304], ["Ga", 0.0, 0.0, 0.2304], ["Ga", 0.1667, 0.3333, 0.2304], ["Ga", 0.3333, 0.6667, 0.2304], ["Ga", 0.3333, 0.1667, 0.2304], ["Ga", 0.5, 0.5, 0.2304], ["Ga", 0.6667, 0.8333, 0.2304], ["Ga", 0.5, 0.0, 0.2304], ["Ga", 0.6667, 0.3333, 0.2304], ["Ga", 0.8333, 0.6667, 0.2304], ["Ga", 0.8333, 0.1667, 0.2304], ["N", 0.1667, 0.6667, 0.2446], ["N", 0.3333, 1.0, 0.2446], ["N", 0.1667, 0.1667, 0.2446], ["N", 0.3333, 0.5, 0.2446], ["N", 0.5, 0.8333, 0.2446], ["N", 0.5, 0.3333, 0.2446], ["N", 0.6667, 0.6667, 0.2446], ["N", 0.8333, 1.0, 0.2446], ["N", 0.6667, 0.1667, 0.2446], ["N", 0.8333, 0.5, 0.2446], ["N", 0.0, 0.8333, 0.2446], ["N", 1.0, 0.3333, 0.2446], ["H", 0.3333, 1.0, 0.2672], ["H", 0.1667, 0.1667, 0.2672], ["H", 0.3333, 0.5, 0.2672], ["H", 0.5, 0.8333, 0.2672], ["H", 0.6667, 0.6667, 0.2672], ["H", 0.6667, 0.1667, 0.2672], ["H", 0.8333, 0.5, 0.2672], ["H", 0.0, 0.8333, 0.2672], ["H", 1.0, 0.3333, 0.2672], ["O", 0.3343, 0.6719, 0.6656], ["Mg", 0.5089, 0.8317, 0.6814], ["Ta", 0.5945, 0.8463, 0.8721], ["O", 0.334, 0.1743, 0.6647], ["O", 0.6679, 0.6181, 0.784], ["O", 0.0104, 0.3993, 0.8112], ["O", 0.9856, 0.1578, 0.7048], ["O", 0.9763, 0.8743, 0.8406], ["O", 0.0993, 0.8535, 0.8939], ["O", 0.6633, 0.0192, 0.7134], ["O", 0.9265, 0.3292, 0.7604], ["Ta", 0.9381, 0.1936, 0.7896], ["O", 0.1329, 0.1423, 0.8907], ["Ta", 0.1177, 0.8265, 0.8254], ["O", 0.5834, 0.8951, 0.7738], ["O", 0.5189, 0.031, 0.9596], ["O", 0.4515, 0.3109, 0.8697], ["O", 0.1131, 0.6204, 0.7679], ["O", 0.6263, 0.3077, 0.9102], ["Ta", 0.1785, 0.6409, 0.9419], ["Mg", 0.1546, 0.1672, 0.6773], ["O", 0.1258, 0.0142, 0.7068], ["O", 0.3619, 0.1738, 0.9575], ["O", 0.8304, 0.6747, 0.6646], ["Mg", 0.5841, 0.9894, 0.8109], ["Ta", 0.0977, 0.7633, 0.7461], ["O", 0.1831, 0.8467, 0.6633], ["Ta", 0.6876, 0.4982, 0.7573], ["O", 0.4983, 0.6794, 0.8942], ["Ta", 0.1173, 0.3083, 0.9035], ["O", 0.6749, 0.9706, 0.9033], ["O", 0.4024, 0.0394, 0.9038], ["O", 0.6267, 0.5379, 0.9017], ["Ta", 0.0266, 0.0309, 0.7383], ["O", 0.8616, 0.025, 0.7649], ["O", 0.2763, 0.8968, 0.7313], ["Mg", 0.8433, 0.5198, 0.6867], ["Ta", 0.4587, 0.4808, 0.8778], ["O", 0.6274, 0.2458, 0.8506], ["O", 0.0933, 0.2425, 0.7518], ["O", 0.0704, 0.4603, 0.913], ["O", 0.3215, 0.4465, 0.7838], ["O", 0.8884, 0.5857, 0.7532], ["O", 0.0036, 0.865, 0.757], ["Mg", 0.3232, 0.0116, 0.689], ["O", 0.2251, 0.1181, 0.7599], ["O", 0.4018, 0.283, 0.8127], ["O", 0.9256, 0.1771, 0.9129], ["O", 0.8357, 0.6484, 0.9608], ["Ta", 0.6731, 0.8928, 0.7398], ["O", 0.9547, 0.9927, 0.959], ["Mg", 0.4904, 0.3414, 0.6888], ["O", 0.4766, 0.0854, 0.8019], ["Ta", 0.6573, 0.1755, 0.6872], ["Ta", 0.4402, 0.1709, 0.8346], ["O", 0.9917, 0.9959, 0.6594], ["O", 0.7846, 0.1403, 0.661], ["O", 0.3199, 0.418, 0.9064], ["Ta", 0.9392, 0.5011, 0.7883], ["O", 0.3903, 0.5126, 0.8423], ["O", 0.8384, 0.8928, 0.718], ["Mg", 0.199, 0.3999, 0.824], ["Ta", 0.3099, 0.3172, 0.7558], ["Ta", 0.816, 0.9983, 0.9363], ["O", 0.6991, 0.8223, 0.8436], ["O", 0.5494, 0.5201, 0.9572], ["O", 0.3319, 0.36, 0.7152], ["O", 0.1806, 0.792, 0.9605], ["O", 0.2301, 0.7139, 0.9047], ["O", 0.1476, 0.4882, 0.7106], ["O", 0.6715, 0.3423, 0.9623], ["O", 0.5097, 0.1715, 0.7092], ["O", 0.0876, 0.3418, 0.864], ["O", 0.4988, 0.5069, 0.6658], ["O", 0.7912, 0.1326, 0.8174], ["Mg", 0.7845, 0.7161, 0.8242], ["O", 0.8099, 0.1397, 0.9621], ["Mg", 0.5078, 0.6602, 0.9385], ["O", 0.9877, 0.5167, 0.6618], ["O", 0.0296, 0.697, 0.7078], ["Mg", 0.4932, 0.4898, 0.8087], ["Mg", 0.3538, 0.0368, 0.7659], ["O", 0.6695, 0.8329, 0.663], ["Ta", 0.7019, 0.4222, 0.8729], ["O", 0.8308, 0.3206, 0.7072], ["Mg", 0.1543, 0.6577, 0.6805], ["Mg", 0.0373, 0.585, 0.883], ["Ta", 0.0229, 0.9524, 0.8814], ["Mg", 0.8954, 0.2906, 0.8475], ["O", 0.6609, 0.5347, 0.8457], ["O", 0.0771, 0.1998, 0.8112], ["O", 0.1262, 0.3228, 0.9536], ["Ta", 0.4892, 0.1484, 0.935], ["O", 0.6636, 0.327, 0.6636], ["O", 0.2653, 0.0024, 0.8456], ["O", 0.7385, 0.3936, 0.7852], ["O", 0.2047, 0.8711, 0.789], ["O", 0.6621, 0.8368, 0.9575], ["Ta", 0.7098, 0.5023, 0.9378], ["Mg", 0.9425, 0.323, 0.9448], ["Mg", 0.0092, 0.8402, 0.6792], ["O", 0.3399, 0.6502, 0.9592], ["O", 0.4967, 0.3477, 0.7588], ["Mg", 0.2948, 0.8786, 0.8792], ["O", 0.0051, 0.5051, 0.9631], ["O", 0.176, 0.3373, 0.6613], ["Ta", 0.9978, 0.3235, 0.7211], ["O", 0.8481, 0.5407, 0.9062], ["O", 0.5529, 0.7347, 0.7175], ["O", 0.875, 0.4481, 0.8584], ["O", 0.9452, 0.6543, 0.811], ["O", 0.4998, 0.0037, 0.6655], ["Mg", 0.3162, 0.4917, 0.6843], ["O", 0.6755, 0.5131, 0.7146], ["Mg", 0.8362, 0.0045, 0.6789], ["O", 0.8646, 0.8982, 0.9038], ["O", 0.1603, 0.7183, 0.8487], ["O", 0.4849, 0.9017, 0.8514], ["Mg", 0.6646, 0.6687, 0.6864]]}, "definitions": "The barrier for holes is the channel's valence edge less the insulator's, and that for electrons is the insulator's conduction edge less the channel's. By our own rule, the glass's valence edge passes over one filled level for every 20 anions, which in oxides usually puts it 0.2 to 0.7 eV under the highest, and with nitrogen can put it further. Its conduction edge passes over up to as many empty levels that are spread over fewer than ten atoms.", "run_times": ["r²SCAN and HSE06 on the channel's crystal (4 atoms): 11 s on 16 vCPUs (Intel Xeon).", "melt, quench and vibrations of the glass with PET-MAD, 6 runs (110 atoms): 1,496 to 3,610 s each on 4 vCPUs (AMD EPYC).", "r²SCAN relaxation of the glass in the DFT code, 6 runs (110 atoms): 138 to 618 s each on 16 vCPUs (AMD EPYC, Intel Xeon).", "levels of the glass in the DFT code, once with HSE06 and twice with dielectric-dependent PBE0, 6 runs (110 atoms): 251 to 332 s each on 16 vCPUs (AMD EPYC).", "melt and quench of the insulator on the channel with PET-MAD, 10 runs (287 atoms): 865 to 2,261 s each on 16 vCPUs (AMD EPYC, Intel Xeon).", "r²SCAN relaxation of the stack in the DFT code, 10 runs (377 atoms): 308 to 998 s each on 16 vCPUs (AMD EPYC, Intel Xeon)."]}